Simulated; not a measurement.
{"formula": "SnSe", "space_group": "Pnma", "property": "self-trapping of a carrier as a small polaron", "of": {"carrier": "electron"}, "method": {"name": "r²SCAN+rVV10 supercell at one k-point, searched from several distortions in PBEsol, with the carrier's self-interaction avoided by taking its energy from an orbital of the distorted, neutral cell and its forces from a run with a twentieth of it", "program": "VASP 6.6.1, with our DFT code for the permittivities", "known_error": "In 34 cases in oxides and halides, of which only three were free holes, it agreed with measurement on whether a carrier traps itself."}, "notes": ["A starting distortion around a single atom was calculated for Sn, and for no other element.", "The values leave out spin–orbit coupling."], "caution": "The crystal's structure or ground state is in some doubt; see the notes after the results.", "values": {"trapping_energy_eV": 0.0}, "structure": {"cell": {"a": 11.528, "b": 4.121, "c": 4.577}, "sites": [["Sn", "4c", 0.1179, 0.25, 0.1162], ["Se", "4c", 0.3536, 0.25, 0.0145]], "relaxed_in": "r²SCAN+rVV10", "starting_structure": "a calculated one from the Materials Project"}, "ground_state": {"method": "r²SCAN+rVV10", "program": "our DFT code", "energy_above_hull_meV_per_atom": 0, "magnetic_order": "none"}, "notes_on_the_results": {"notes": ["The supercell has 48 atoms, and its images lie 10.0 Å apart. In that cell, at one mean-value k-point, away from Γ, VASP relaxed three starting distortions with PBEsol, in which none bound the electron, and then the likeliest of them with r²SCAN+rVV10. In r²SCAN+rVV10, at that k-point, the undistorted cell's lowest empty orbital is 66% on Sn and 34% on Se, counting only what lies within spheres about the atoms, which would miss much of it if it is s-like.", "No self-trapped electron was found. From the likeliest starting structure it spread too far to count as localised in both functionals, even when the forces that it exerts on the atoms were artificially increased. So the trapping energy is given as 0. A large polaron, wider than the cell, isn't ruled out.", "The remaining notes are on the crystal's structure and ground state.", "At its size, the gap in r²SCAN+rVV10 is typically 20 to 40% too narrow, by our tests, and can be under half the real one."]}, "run_times": {"this_property": ["Our DFT code, r²SCAN single point, 2 runs (8 atoms): 13 s (192 k-points) and 19 s (48 k-points) on 4 vCPUs.", "Our DFT code, r²SCAN single point with band energies, 3 runs (8 atoms, 48 k-points): from 8 s (bands at 84 k-points) to 11 s (bands at 50 k-points) on 4 vCPUs, summing to 28 s.", "Our DFT code, r²SCAN DFPT Γ-point phonons, permittivity and Born charges with their ground state (8 atoms, 100 k-points, 440-point k-mesh for the density and further k-points of its own for the field's response): 1.7 min on 16 vCPUs (AMD EPYC)."]}}